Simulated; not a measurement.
{"formula": "Ni2TiAl", "space_group": "Fm-3m", "property": "relaxed structure and ground state", "method": {"name": "rev-vdW-DF2", "program": "VASP 6.6.1", "in_general": "The crystal is relaxed with density functional theory in VASP, a plane-wave PAW code, using rev-vdW-DF2, a nonlocal van der Waals functional, with spin. DFT starts from a learned potential's guess (PET-MAD or PET-OMat) where that lies near the starting structure, and from the starting structure too where the guess goes far. A few collinear magnetic orders are tried wherever a moment survives, and the relaxation keeps the starting symmetry unless such an order lowers it. All this is at 0 K, for perfectly ordered crystals, without zero-point energy, spin–orbit coupling or a Hubbard U. VASP gives the energies, forces and stresses, and our own optimiser moves the atoms and the cell, with the stress corrected for the finite cutoff."}, "structure": {"cell": {"a": 5.865}, "sites": [["Ni", "8c", 0.25, 0.25, 0.25], ["Ti", "4a", 0, 0, 0], ["Al", "4b", 0.5, 0.5, 0.5]], "relaxed_in": "rev-vdW-DF2", "starting_structure": "a calculated one from the Materials Project", "before_relaxation": {"space_group": "Fm-3m", "cell": {"a": 5.845}, "sites": [["Ni", "8c", 0.25, 0.25, 0.25], ["Ti", "4a", 0, 0, 0], ["Al", "4b", 0.5, 0.5, 0.5]]}}, "values": {"volume_Å3_per_atom": 12.61, "density_g_per_cm3": 6.33, "formation_energy_eV_per_atom": -0.639, "band_gap_eV": 0.0, "magnetic_order": "none"}, "notes_on_the_results": {"notes": ["Relaxed Ni₂TiAl: space group Fm-3m, 4 atoms in the primitive cell, 12.61 Å³ per atom, 6.33 g/cm³", "Neighbours: Ni has 4 Ti at 2.54 Å, 4 Al at 2.54 Å and 6 Ni at 2.93 Å. Ti has 8 Ni at 2.54 Å and 6 Al at 2.93 Å. Al has 8 Ni at 2.54 Å and 6 Ti at 2.93 Å.", "Formation energy: −0.639 eV per atom, from ferromagnetic fcc Ni (space group Fm-3m), ω-Ti (space group P6/mmm; rev-vdW-DF2 puts this form 11 meV per atom lower than hcp Ti) and fcc Al (space group Fm-3m).", "Magnetism: no moments. No lower state came from starting with parallel or opposed spins.", "Band gap (rev-vdW-DF2): none, so it is a metal. The density of states at the Fermi level, averaged over about 0.1 eV, is 0.90 per eV per atom."]}, "run_times": {"this_calculation": ["VASP, rev-vdW-DF2 single point, 15 runs (light settings): from 28 s (4 atoms, 8×8×8 k-mesh) to 2.5 min (8 atoms, 256 k-points, spin-polarised) on 16 vCPUs, summing to 19 min.", "The learned potential PET-OMat, finite-difference Hessian to precondition DFT's relaxation, 2 runs (4 atoms): 10 to 11 s each on 4 vCPUs (Intel Xeon).", "VASP, rev-vdW-DF2 relaxation, 2 runs (4 atoms, 3 steps): 79 s (7×7×7 k-mesh) and 2.0 min (13×13×13 k-mesh) on 16 vCPUs (AMD EPYC).", "VASP, rev-vdW-DF2 single point with band energies (4 atoms, 1,024 k-points, bands at 96 k-points): 67 s on 16 vCPUs (AMD EPYC).", "Together these used 6.4 vCPU-hours."]}}